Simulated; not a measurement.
{"fragment": "Mo(NH2)Br2", "formula": "MoH2NBr2", "face": "β-Mo₂N(001)", "about": "Part of a network of reactions for the thermal atomic layer deposition of Mo2N on itself. The slab was cut from the crystal at rev-vdW-DF2's lattice (a = 4.244, c = 7.987 Å), and is 10.3 Å thick, with its lowest 67% of atoms held and Mo and N outermost. In rev-vdW-DF2 it had the lowest surface energy of 12 endings with the film's own formula, of 8 low-index faces that aren't polar, each in its smallest cell. In rev-vdW-DF2's tests of this slab with Cl, CO and an adatom, a finer k-mesh than the energies' moved an energy of adsorption by up to 0.03 eV (1.3%), a wider cell (where the site was the same) by 0.01 eV (0.4%), and more held layers by 0.01 eV (0.6%), where the percentages are of those energies' mean size. In rev-vdW-DF2 3.5% of the bulk crystal's phonon modes are imaginary, down to 125i cm⁻¹, so it may distort, though this slab didn't. By that functional's static energies this ending would take up more N wherever the film is stable, so a lone fragment here binds to a face that would probably be partly covered. Vibrations are taken on a rigid slab, so by the reduced mass the stretch of a bond to one of its N, other than H's, can be a quarter or more too low. The film is taken to be this form of the crystal, though it may grow in another, or be amorphous.", "method": "Plane-wave PAW DFT. rev-vdW-DF2 made the structures and vibrations, from starts that learned potentials proposed, and r²SCAN+rVV10, optB88-vdW and RPBE are single points on those structures. optB88-vdW is close kin to rev-vdW-DF2, so their agreement shows little, and RPBE has no dispersion, so it binds large fragments too weakly. A star marks what is adsorbed. Each fragment is alone in its cell on a clean face, where a film that grows is crowded and rough. Energies are electronic, with no zero-point energy unless they say so. The slab is Mo72N36, with its lowest 72 atoms held, in a cell of 1.08 nm² by 25 Å, with a dipole correction. Its k-mesh is 2×2 shifted for structures and 3×3 shifted for energies, which are extrapolated from a Gaussian smearing of 0.2 eV. Each energy had a search for lower electronic states. rev-vdW-DF2's also tested for a magnet, and the other methods have spin only where it found one. Free molecules and solids were relaxed in rev-vdW-DF2 too, in cells and meshes of their own, and each method has one cutoff for them and the slab. Atoms count as bonded within 1.22 times the sum of their covalent radii plus 0.1 Å, and hollows of different stacking aren't told apart. Wavenumbers are with the slab held still, so by the reduced mass the stretch of a bond to one of its atoms is too low, by up to about half where that atom is much the lighter.", "search": "The learned potential PET-MAD relaxed 112 starts, which were made by docking it at random sites. It then tried 64 changes to the lowest. Another learned potential relaxed 144 more starts. DFT relaxed 5 of the proposed structures.", "known_errors": ["Against 9 binding energies of H, O and small molecules on Ru, Rh and Ir, derived from measurements, the mean absolute error was 0.33 eV (29% of the mean size) in rev-vdW-DF2, 0.49 (43%) in r²SCAN+rVV10, 0.33 (29%) in optB88-vdW and 0.29 (25%) in RPBE. In rev-vdW-DF2, all of them were too strong. RPBE's error is mostly that of NH₃ and two alkanes, which it binds too weakly or not at all. In rev-vdW-DF2, 7 differences between them of over 0.2 eV (0.61 on average) were 25% off, and 100% had the right sign. So rev-vdW-DF2 missed our pass mark (0.2 eV and 25%, with differences under 50% off and 85% right in sign). Trends between faces are barely tested. No measured case had a halogen, a precursor or a large ligand, or was on Mo or a compound.", "In all 26 whole reactions that were checked against tabulated enthalpies (of metal halides, carbonyls and RuO₄), all four methods put the way from the gaseous precursor to the film too far uphill, by a mean 1.6 to 1.9 eV a molecule (47% to 57% of the mean size). Their spread doesn't show this error, and how it's shared among the steps is unknown.", "A random 75 early fragments were searched again, about three times as hard and from another seed. In rev-vdW-DF2 that found a state over 0.1 eV lower (3% of a mean formation energy) in 6 of them, by at most 0.8 eV. The larger ones among them had had about 50 to 65 starts on PET-MAD, where later ones have 112."], "first_starts_that_became_something_else_on_PET-MAD": {"Mo(NH2)Br* + Br*": 51, "Mo(NH2)* + 2 Br*": 2}, "formation_energy_eV": {"reaction": "Mo(solid) + 2 HBr(g) + NH3(g) → Mo(NH2)Br2* + 1.5 H2(g)", "rev-vdW-DF2": -3.92, "r²SCAN+rVV10": -4.36, "optB88-vdW": -4.18, "RPBE": -2.26, "range": "2.10 eV, 57% of their mean size (0.44 eV without RPBE)", "signs": "agree"}, "in_rev-vdW-DF2": {"bonded": "Mo to 3 Mo and 1 N; Br to 2 Mo; Br to 1 Mo; N to 1 Mo", "bonds_to_the_slab_Å": {"Mo1–N(s)": [2.1], "Mo1–Mo(s)": [2.21, 2.93, 3.04], "Br2–Mo(s)": [2.75, 2.97], "Br3–Mo(s)": [2.72], "N4–Mo(s)": [2.15]}, "own_bonds_Å": {"Mo1–Br2": 2.73, "Mo1–Br3": 2.93, "Mo1–N4": 2.15, "N4–H5": 1.02, "N4–H6": 1.02}, "bader_charge_e": -0.75, "bader_charges_e": {"Mo1": 0.83, "Br2": -0.54, "Br3": -0.57, "N4": -1.18, "H5": 0.35, "H6": 0.37}, "work_function_eV": {"clean": 4.15, "with_it": 4.22}, "d_band_centre_of_the_bonded_atoms_when_clean_eV": -0.32, "largest_move_of_a_slab_atom_Å": 0.31, "wavenumbers_cm-1": "52 61 66 93 111 123 135 180 216 251 402 481 607 713 779 1486 3338 3422", "poses_and_their_eV_above_it_on_the_structures_mesh": [["Mo to 3 Mo and 1 N; Br to 2 Mo; Br to 1 Mo; N to 1 Mo", 0.0], ["Mo to 4 Mo; Br to 1 Mo (×2); N to 1 Mo", 0.19], ["Mo to 4 Mo; Br to 1 Mo (×2); N to 1 Mo", 0.36]], "structure_Å": "Mo1 0.00 0.00 1.47; Br2 -2.62 -0.57 2.01; Br3 -0.35 2.77 2.33; N4 2.02 0.60 1.91; H5 2.55 -0.13 2.39; H6 2.09 1.46 2.47; Mo(s) -0.65 0.84 -0.47; N(s) 1.11 -1.02 0.00; Mo(s) -0.55 -2.32 -0.22; Mo(s) 2.43 0.75 -0.19; Mo(s) -3.50 -2.22 -0.29; Mo(s) -3.59 0.63 -0.25; Mo(s) -0.50 3.72 -0.21"}, "doubts": ["Some of these results are doubtful; see the notes after them."], "notes_on_the_results": {"doubts": ["In DFT 2 of its 5 starts didn't stay whole, and the lowest of those became Mo(NH2)Br* + Br*, so this minimum may be a high and short-lived one, whose energy is no guide to how strongly the face binds it."]}, "run_times": ["a search for a fragment's poses with the learned potential PET-MAD (114 atoms): 527 s on 16 vCPUs (AMD EPYC).", "relaxations with a learned potential, and not DFT (114 atoms): 17 s on one shared H100.", "rev-vdW-DF2 relaxation of a slab, 6 runs (108 to 114 atoms): 56 to 877 s each on 16 vCPUs (AMD EPYC, Intel Xeon).", "rev-vdW-DF2 single point on a slab, with a search for lower electronic states, 3 runs (108 to 114 atoms): 35 to 775 s each on 16 vCPUs (AMD EPYC, Intel Xeon).", "r²SCAN+rVV10 single point on a slab, with a search for lower electronic states, 2 runs (108 to 114 atoms): 241 to 332 s each on 16 vCPUs (AMD EPYC, Intel Xeon).", "optB88-vdW single point on a slab, with a search for lower electronic states, 2 runs (108 to 114 atoms): 60 to 247 s each on 16 vCPUs (AMD EPYC, Intel Xeon).", "RPBE single point on a slab, with a search for lower electronic states, 2 runs (108 to 114 atoms): 79 to 180 s each on 16 vCPUs (AMD EPYC, Intel Xeon).", "rev-vdW-DF2 force constants of an adsorbate by finite differences in the DFT code (114 atoms): 1,019 s on 16 vCPUs (Intel Xeon)."]}